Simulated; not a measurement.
{"formula": "Pb2EuAl3O8", "space_group": "Pn-3m", "property": "phonon spectrum", "method": {"name": "harmonic phonons by finite displacements in r²SCAN", "program": "Our DFT code for the forces and phonopy 4.13 for the interpolation, with our own scripts for the force constants and sums", "known_error": "In our tests of r²SCAN, 11 of 136 crystals with a measured structure had an imaginary mode, and in 7 crystals whose lowest mode was at 20i to 73i cm⁻¹, VASP's lay within 9 cm⁻¹ of it."}, "notes": ["The force constants are from frozen waves at 4 distinct wavevectors, on a superlattice that is at least 18 Å across.", "The LO–TO splitting is from Born charges and ε∞ found by perturbation theory in our DFT code with PBEsol+U, on the crystal as relaxed in PBEsol+U, with a U of 8.8 eV on Eu, so the longitudinal modes and the highest frequency are less sure than the rest.", "The zone's boundary is listed only where a wave doubles the cell.", "The dispersion's lines are in the reciprocal axes of the conventional cell, and run from Γ up to the wave that doubles the primitive cell. A point with * is interpolated, which is least sure for the lowest branches, and can make a real mode imaginary. At ζ = 0 the longitudinal modes have their shift for that direction. Only the lowest and the highest modes are listed, and … stands for the rest.", "A negative frequency is an imaginary one.", "The vibrations are calculated without spin–orbit coupling, which can shift them with such heavy atoms.", "The remaining notes are on the crystal's structure and ground state.", "r²SCAN puts Eu's filled 4f levels too high, which narrows the gap of a compound of divalent Eu or closes it, and its volume can be 5% too small. It also binds trivalent Eu too weakly, by about 0.6 eV for each Eu atom beyond its usual error, in our test against measurement.", "Beside the open 4f shell of trivalent Ce, Eu or Yb, the gap in r²SCAN usually opens at the 4f levels, and was 4 to 8 times too narrow in our tests on five oxides.", "r²SCAN can choose the wrong magnetic order, or give one to a crystal that really has none."], "caution": "Some of these results are doubtful; see the notes after them.", "values": {"has_imaginary_modes": true, "most_imaginary_frequency_cm-1": -30, "most_imaginary_at": "R", "highest_frequency_cm-1": 991, "optical_frequencies_at_gamma_cm-1": [36, 36, 36, 47, 47, 47, 50, 50, 50, 52, 52, 52, 59, 63, 63, 63, 76, 76, 79, 79, 87, 87, 87, 87, 87, 87, 90, 90, 90, 107, 107, 107, 113, 113, 113, 122, 128, 128, 129, 129, 129, 138, 158, 158, 158, 165, 165, 165, 172, 181, 181, 181, 187, 187, 187, 196, 206, 206, 219, 219, 219, 245, 245, 245, 259, 259, 261, 261, 261, 262, 262, 262, 266, 266, 266, 274, 274, 274, 296, 296, 311, 313, 313, 318, 318, 328, 328, 328, 331, 331, 331, 335, 335, 335, 369, 369, 369, 371, 371, 371, 378, 378, 378, 378, 378, 378, 391, 391, 394, 394, 397, 397, 397, 410, 412, 442, 442, 442, 470, 483, 483, 500, 500, 500, 511, 540, 540, 540, 555, 575, 575, 575, 585, 585, 585, 657, 657, 657, 661, 661, 661, 861, 883, 883, 883, 903, 903, 903, 922, 922, 922, 927, 927, 938, 950, 950, 952, 952, 952, 983, 983, 983, 985, 985, 985], "frequencies_at_zone_boundary_cm-1": {"R": [-30, -30, 38, 38, 38, 45, 45, 45, 46, 46, 46, 55, 55, 55, 72, 72, 79, 79, 82, 83, 83, 83, 91, 92, 92, 92, 96, 96, 107, 107, 107, 113, 113, 113, 114, 114, 114, 117, 117, 128, 135, 135, 135, 135, 148, 148, 152, 152, 152, 163, 163, 166, 166, 166, 173, 173, 173, 185, 198, 198, 198, 206, 206, 206, 222, 222, 222, 259, 259, 259, 264, 264, 264, 266, 292, 292, 299, 299, 299, 299, 299, 300, 300, 300, 303, 309, 309, 309, 328, 328, 328, 330, 330, 330, 330, 342, 342, 342, 346, 358, 358, 358, 371, 371, 371, 374, 374, 386, 386, 386, 400, 400, 407, 407, 407, 433, 433, 433, 453, 453, 453, 480, 480, 480, 480, 492, 509, 509, 509, 564, 564, 564, 568, 568, 568, 611, 611, 611, 612, 612, 636, 659, 659, 732, 872, 872, 872, 894, 894, 894, 894, 918, 918, 943, 943, 943, 951, 951, 951, 956, 956, 972, 972, 972, 973, 981, 981, 981], "M": [30, 30, 35, 35, 38, 38, 41, 41, 47, 47, 51, 51, 56, 56, 64, 64, 73, 73, 74, 74, 80, 80, 81, 81, 85, 85, 91, 91, 92, 92, 102, 102, 106, 106, 107, 107, 116, 116, 125, 125, 126, 126, 130, 130, 134, 134, 163, 163, 168, 168, 169, 169, 177, 177, 184, 184, 195, 195, 203, 203, 212, 212, 228, 228, 228, 228, 241, 241, 254, 254, 263, 263, 264, 264, 276, 276, 276, 276, 294, 294, 295, 295, 297, 297, 301, 301, 308, 308, 312, 312, 330, 330, 330, 330, 349, 349, 349, 349, 354, 354, 362, 362, 383, 383, 383, 383, 392, 392, 395, 395, 395, 395, 408, 408, 419, 419, 428, 428, 444, 444, 460, 460, 464, 464, 490, 490, 511, 511, 534, 534, 561, 561, 583, 583, 584, 584, 606, 606, 622, 622, 641, 641, 698, 698, 872, 872, 879, 879, 903, 903, 910, 910, 929, 929, 932, 932, 950, 950, 954, 954, 968, 968, 972, 972, 977, 977, 987, 987], "X": [31, 31, 33, 33, 43, 43, 43, 43, 45, 45, 51, 51, 60, 60, 62, 62, 77, 77, 79, 79, 80, 80, 84, 84, 87, 87, 90, 90, 106, 106, 108, 108, 110, 110, 117, 117, 118, 118, 119, 119, 124, 124, 137, 137, 138, 138, 143, 143, 157, 157, 160, 160, 171, 171, 181, 181, 182, 182, 189, 189, 206, 206, 240, 240, 243, 243, 248, 248, 250, 250, 263, 263, 267, 267, 272, 272, 273, 273, 276, 276, 301, 301, 303, 303, 305, 305, 314, 314, 316, 316, 326, 326, 344, 344, 347, 347, 355, 355, 356, 356, 371, 371, 378, 378, 387, 387, 388, 388, 393, 393, 401, 401, 408, 408, 416, 416, 418, 418, 423, 423, 428, 428, 494, 494, 507, 507, 512, 512, 532, 532, 558, 558, 575, 575, 578, 578, 602, 602, 626, 626, 661, 661, 680, 680, 870, 870, 883, 883, 907, 907, 918, 918, 924, 924, 927, 927, 943, 943, 957, 957, 972, 972, 973, 973, 973, 973, 991, 991]}, "dispersion_cm-1": {"(ζ, 0, 0)": {"ζ = 0": [0, 0, 0, 36, 36, 39, 47, 47, 47, 50, 50, 50, 52, 52, 52, 59, 63, 63, 70, 76, 76, 79, 79, 87, 87, 87, 87, 87, 87, 90, 90, 90, "…", 945, 950, 950, 952, 952, 952, 983, 983, 983, 985, 985, 985], "ζ = 1/4*": [24, 24, 35, 35, 35, 42, 42, 42, 46, 49, 49, 50, 52, 58, 58, 66, 66, 70, 76, 77, 77, "…", 961, 977, 977, 980, 982, 989, 989], "ζ = 1/2": [31, 31, 33, 33, 43, 43, 43, 43, 45, 45, 51, 51, 60, 60, 62, 62, 77, 77, 79, 79, 80, 80, 84, 84, 87, 87, 90, 90, 106, 106, "…", 957, 957, 972, 972, 973, 973, 973, 973, 991, 991]}, "(ζ, ζ, 0)": {"ζ = 0": [0, 0, 0, 36, 36, 39, 47, 47, 47, 50, 50, 50, 52, 52, 52, 59, 63, 63, 70, 76, 76, 79, 79, 87, 87, 87, 87, 87, 87, 90, 90, 90, "…", 945, 950, 950, 952, 952, 952, 983, 983, 983, 985, 985, 985], "ζ = 1/4*": [23, 25, 30, 35, 38, 41, 42, 44, 47, 49, 51, 51, 54, 55, 61, "…", 971, 976, 981, 981, 989, 989], "ζ = 1/2": [30, 30, 35, 35, 38, 38, 41, 41, 47, 47, 51, 51, 56, 56, 64, 64, 73, 73, 74, 74, 80, 80, 81, 81, 85, 85, 91, 91, 92, 92, "…", 954, 954, 968, 968, 972, 972, 977, 977, 987, 987]}, "(ζ, ζ, ζ)": {"ζ = 0": [0, 0, 0, 36, 36, 39, 47, 47, 47, 50, 50, 50, 52, 52, 52, 59, 63, 63, 70, 76, 76, 79, 79, 87, 87, 87, 87, 87, 87, 90, 90, 90, "…", 945, 950, 950, 952, 952, 952, 983, 983, 983, 985, 985, 985], "ζ = 1/4*": [30, 30, 32, 34, 34, 44, 44, 46, 47, 49, 50, 50, 54, 57, 57, 68, 68, 77, 77, 77, 79, 79, 83, 83, "…", 965, 969, 969, 980, 983, 988, 988], "ζ = 1/2": [-30, -30, 38, 38, 38, 45, 45, 45, 46, 46, 46, 55, 55, 55, 72, 72, 79, 79, 82, 83, 83, 83, 91, 92, 92, 92, 96, 96, 107, 107, 107, 113, 113, 113, 114, 114, 114, "…", 951, 951, 951, 956, 956, 972, 972, 972, 973, 981, 981, 981]}}, "density_of_states": {"bin_width_cm-1": 50, "percent_of_modes": [6, 11, 10, 8, 5, 9, 8, 9, 6, 2, 3, 4, 2, 2, 0, 0, 0, 3, 6, 6], "percent_imaginary": 0.1}, "mean_frequency_cm-1": null, "zero_point_energy_meV_per_atom": null, "vibrational_entropy_J_per_K_mol_atoms": null, "isochoric_heat_capacity_J_per_K_mol_atoms": null}, "structure": {"origin_choice": 2, "cell": {"a": 9.494}, "sites": [["Pb", "8e", 0.384, 0.384, 0.384], ["Eu", "4b", 0, 0, 0], ["Al", "12f", 0.5, 0.25, 0.75], ["O", "8e", 0.1397, 0.1397, 0.1397], ["O", "24k", 0.0925, 0.0925, 0.7628]], "relaxed_in": "r²SCAN", "starting_structure": "a measured one from the Crystallography Open Database"}, "ground_state": {"method": "r²SCAN", "program": "our DFT code", "energy_above_hull_meV_per_atom": 16, "magnetic_order": "ferromagnetic", "kind_of_order_is_decided_in_this_method": false}, "notes_on_the_results": {"notes": ["There are imaginary modes at 1 of the 4 wavevectors that were calculated. The lowest calculated mode is 30i cm⁻¹ at R. It has 83% of its kinetic energy on O and 15% on Al. O moves furthest. So the crystal would distort at 0 K, unless zero-point motion prevents it. Heat can make such a structure stable, which harmonic phonons can't show.", "The optical frequencies at Γ are without the shift of the longitudinal modes, which takes none above the highest.", "The sums over the modes don't count as values, since they need every mode to be real. With every imaginary mode taken as a real one of the same size, the sums over the zone give a mean frequency of 368 cm⁻¹, a zero-point energy of 68.4 meV per atom, and at 298 K an entropy of 23.4 and a heat capacity of 18.7 J/(K·mol of atoms). The lowest gap in the spectrum runs from 732 to 861 cm⁻¹.", "The forces are those of its calculated ferromagnetic order at 0 K.", "The remaining notes are on the crystal's structure and ground state.", "Its Eu has a moment of about 6 μB, which marks it as trivalent, or nearly so. The real trivalent ion has no moment in its ground state, since its orbital moment, which is left out here, cancels its spin. r²SCAN also puts its one empty majority-spin 4f level at or just above the Fermi level, which closes any real gap or makes it far too narrow.", "The magnetic order is undecided, since the lowest states are too close to rank with confidence.", "The gap depends on the order: in r²SCAN and on the same k-points, another state, with opposed spins and no net moment, has a gap that is 0.06 eV wider.", "The ground state's band edges weren't searched for again with spin–orbit coupling, so its gap with that may be too wide."]}, "run_times": {"this_property": ["Our DFT code, r²SCAN single point, 40 runs (spin-polarised): from 50 s (56 atoms, 128 k-points) to 25 min (112 atoms, 64 k-points) on 16 vCPUs, summing to 9.2 h.", "Our DFT code, r²SCAN single point, 4 runs (112 atoms, spin-polarised): from 9.0 min to 14 min (both of those: 4×4×4 k-mesh) on 32 vCPUs (Intel Xeon), summing to 45 min.", "Our DFT code, PBEsol+U single point, 3 runs (56 atoms, spin-polarised): from 12 s (3×3×3 k-mesh) to 23 s (54 k-points) on 16 vCPUs (Intel Xeon), summing to 48 s.", "Our DFT code, PBEsol+U search for the lowest filling of the orbitals (56 atoms, 4 k-points, spin-polarised, light settings): 95 s on 16 vCPUs (Intel Xeon).", "Our DFT code, PBEsol+U relaxation (56 atoms, 3×3×3 k-mesh, spin-polarised, 5 steps): 25 s on 16 vCPUs (Intel Xeon).", "Our DFT code, PBEsol+U single point with band energies, 2 runs (56 atoms, 54 k-points, spin-polarised): 28 s (bands at 4 k-points) and 35 s (bands at 16 k-points) on 16 vCPUs.", "Our DFT code, PBEsol+U DFPT permittivity and Born charges with their ground state (56 atoms, 3×3×3 k-mesh, further k-points of its own for the field's response, spin-polarised): 3.8 min on 16 vCPUs (Intel Xeon).", "phonopy, phonon spectrum and thermal properties from given force constants (56 atoms): 6 s on 4 vCPUs (AMD EPYC).", "phonopy, phonon density of states from given force constants (56 atoms): 2 s on 4 vCPUs (AMD EPYC).", "phonopy, phonon dispersion from given force constants (56 atoms): 4 s on 4 vCPUs (AMD EPYC).", "Together these used 173 vCPU-hours."]}}